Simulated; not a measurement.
{"film": "amorphous In–Zn oxide (In:Zn = 2:1)", "defect": "two H in an oxygen vacancy", "method": "Plane-wave PAW DFT in VASP 6.6.1, with the potentials In_d, Ga_d_GW, Zn, O and H, at 450 eV, in a periodic amorphous cell of about 72 metal atoms, made self-consistent at the one k-point (¼, ¼, ¼). Each run begins with a rough one in PBEsol, which in a charged cell gives a BRMIX warning, as it starts from neutral atoms. Every run is a single point at a structure that r²SCAN relaxed in our DFT code, in a cell that a learned potential had quenched. A defect's structure is a minimum from a search about one site. It needn't be the lowest there, nor its charge the stable one. The cell has one defect for about 100 O, and a uniform background cancels any charge. Its O are matched to the perfect film's by the least movement, which also names any vacant site, and a distance from the defect is from the nearest of that site and its H. r²SCAN and LAK are meta-GGAs, and HSE06 is a screened hybrid. A shift is a core electron's binding energy, as XPS sees it, less its element's mean in the perfect cell. An initial-state shift has no hole, and is that of the depth of r²SCAN's 1s level, for the metals too. A shift with the hole comes from the cost in total energy of taking an electron from one atom's O 1s, In 3d, Ga 2p or Zn 2p shell and out of the cell, while the valence electrons relax, without spin, and the atoms and the other core electrons are held. That cost less the 1s level's depth is set against its mean over eight O, or two atoms of that metal, drawn at random from the perfect cell, and the difference is added to the initial-state shift. A defect's cell is aligned with the perfect one on the levels of the half of the atoms that lie furthest from the defect. The atoms described are any hydroxyl's O, the nearest metal to any H on metal and, where electrons are trapped, the nearby metal or pair of metals whose spheres gain most s electrons in r²SCAN. Beside an H, those must also match the metals that hold the electrons in our DFT code. If that leaves no O or no metal, the most changed one is added, which is that within 4 Å whose 1s level the defect moves most, up or down. In, Ga and Zn count as bonded to O within 2.65, 2.35 and 2.5 Å, and to H within 2.45, 2.2 and 2.25, and H to O within 1.3.", "film's_making": "The film is modelled by 8 cubic, periodic and stoichiometric cells of 168 atoms, with no surface and no hydrogen of their own. A learned potential cooled each from a melt, at 30 K/ps from 1,900 to 700 K, at no pressure. Most compositions were cooled more slowly, but those like this one then tend to crystallise. r²SCAN relaxed the cells to zero pressure, though a cube keeps a shear stress of about 1 GPa, and aged them: it put a vacancy (neutral, and +2) or a proton at each O, or a hydride beside each metal atom, relaxed, undid that and relaxed again, and kept any form that was over 0.04 eV lower with no O–O or metal–metal bond. A wider search can still find lower ones. A sputtered or ALD film isn't made so, and its structure may differ.", "known_errors": "An initial-state shift can have the wrong sign beside a defect: in our first 450 or so defects, r²SCAN's hole added 0.4 to 1.0 eV at a hydroxyl, and took 0.3 to 1.0 eV from a metal with trapped electrons, 0.2 ± 0.1 from a hydride's metal and 0.1 ± 0.2 from an O beside a vacancy. Beside a charged defect that was alone, with no free carriers, the shifts would be roughly 0.2 eV higher for each positive charge and lower for each negative one, which can be 100% of them, and that isn't added. The few drawn atoms leave the zero of the shifts with a hole unsure by about 0.04 eV, or 8% of a shift of 0.5 eV. In five defects' cells, a cutoff of 600 eV or four k-points moved r²SCAN's shifts by at most 0.01 eV, or 2% of their mean size. Between gases, such shifts were within about 5% of those of PySCF with all electrons, though each metal had only two or three gases. No larger cell was tried, and no second code has repeated a film.", "lab_check": "Against hydroxyls' measured O 1s shifts in eight crystalline hydroxides and oxyhydroxides, r²SCAN's were 14% (0.16 eV) off on average, mostly too small, which passes our bar of 25%. LAK's and HSE06's were 12% off. In amorphous InGaZnO₄, ZnGa₂O₄ and ZnAl₂O₄, seven separations of O 1s from a metal's line, less the same in that metal's own oxide, were 92% (0.23 eV) off in r²SCAN, which misses that bar, though the sources themselves scatter by 0.1 to 0.3 eV. The shifts of metal–metal bonds in GaSe and InSe had the right sign and were 33% too small, but are too few for a test. No shift at a vacancy or a hydride was checked.", "series": "XPS shifts: pairs of H in oxygen vacancies in amorphous In–Zn oxide (In:Zn = 2:1)", "cell": {"name": "cell 7, site 147", "atoms_with_no_defect": "In48 Zn24 O96", "side_Å": 13.01, "film's_density_g/cm³": 6.48}, "charge": "+2", "hydrogen_is": "one H on metal and a hydroxyl", "metals_about_the_vacant_site_in_the_perfect_film": "In3Zn", "atoms_within_4_Å_of_the_defect_or_described_below,_by_their_numbers_in_this_cell,_xyz_in_Å": "the vacant site: -0.01 -0.02 -0.17; H 167: 0.00 0.00 0.00; H 168: 2.20 0.72 -0.49; O 89: 2.58 1.41 0.07; In 9: -1.60 0.72 0.92; In 11: 0.82 -1.74 0.79; O 132: 1.36 1.26 -2.37; Zn 63: 1.66 1.19 1.81; In 21: 2.69 2.94 -1.60; In 8: 0.42 -0.66 -2.61; O 156: 1.00 -2.15 -1.23; O 74: -1.17 -1.81 1.52; O 140: 4.02 -1.12 0.07; In 1: 4.71 0.86 0.46; O 107: -0.26 1.35 2.38; O 100: -1.47 2.40 -0.34; O 126: 1.80 -0.67 2.24; O 162: -1.32 0.44 -2.81; O 79: -3.07 -0.24 -0.25; O 159: 4.95 1.61 -1.56; In 13: 3.36 -2.03 -1.68; In 44: -0.61 2.37 -2.25; O 163: 2.43 -1.17 -3.35; O 105: 3.80 3.87 -0.10; In 42: 2.71 0.90 -4.01; O 125: 0.77 3.81 -1.57; In 12: -2.94 -2.30 0.36; O 80: 2.10 2.90 2.58; O 139: 4.50 0.17 2.53", "atoms": [{"line": "O 1s of atom 89", "is": "a hydroxyl's O", "neighbours_(and_how_many_O_each_metal_has)": "Zn at 1.98 Å (4 O), In at 2.23 Å (6 O), In at 2.27 Å (6 O); H at 0.969 Å", "from_the_defect_Å": 0.97, "in_the_perfect_film": "Zn at 1.86 Å (5 O), In at 2.04 Å (5 O), In at 2.09 Å (5 O)", "moved_from_there_Å": 0.1, "initial-state_shift_in_r²SCAN_eV": 1.18, "of_which_the_change_from_the_perfect_film_eV": 1.88, "shift_with_the_hole_eV": {"r²SCAN": 2.04, "LAK": 2.17, "HSE06": 2.05}}, {"line": "In 3d of atom 9", "is": "the nearest metal to an H on metal", "neighbours": "O at 2.08, 2.10, 2.11, 2.14 and 2.63 Å; H at 1.98 Å; nearest metal In at 3.31 Å", "from_the_defect_Å": 1.98, "in_the_perfect_film": "O at 2.08, 2.08, 2.09, 2.11 and 2.15 Å; nearest metal Zn at 3.16 Å", "moved_from_there_Å": 0.21, "initial-state_shift_in_r²SCAN_eV": -0.06, "of_which_the_change_from_the_perfect_film_eV": 0.51, "shift_with_the_hole_eV": {"r²SCAN": -0.18, "LAK": -0.2, "HSE06": -0.16}}], "other_atoms_within_4_Å": {"columns": "the atom (and its neighbours), its distance from the defect in Å, its initial-state shift in r²SCAN, and the change in that from the perfect film, in eV", "rows": ["In 11 (4 O and 1 H, was 5 O) 2.08 0.07 0.42", "O 132 (In4) 2.12 0.17 0.39", "Zn 63 (4 O, was 5 O) 2.41 0.16 0.41", "In 21 (6 O, was 5 O) 2.53 0.17 0.43", "In 8 (5 O, was 6 O) 2.57 0.24 0.41", "O 156 (In4) 2.59 0.35 0.44", "O 74 (In4, was In3) 2.63 0.31 0.30", "O 140 (In3) 2.65 0.24 0.16", "In 1 (6 O, was 5 O) 2.69 0.50 0.49", "O 107 (In2Zn2) 2.75 0.30 0.16", "O 100 (In3) 2.83 0.01 0.12", "O 126 (In2Zn, was In2Zn2) 2.95 -0.26 -0.17", "O 162 (In4) 2.99 0.31 0.39", "O 79 (In4) 3.06 0.40 0.13", "O 159 (In4, was In3) 3.08 0.17 0.34", "In 13 (5 O) 3.21 0.29 0.14", "In 44 (5 O) 3.22 0.09 0.07", "O 163 (In3Zn) 3.43 0.38 0.14", "O 105 (In2Zn2) 3.55 -0.08 0.16", "In 42 (5 O) 3.56 0.24 0.23", "O 125 (In3) 3.57 -0.03 0.03", "In 12 (5 O) 3.75 -0.19 -0.04", "O 80 (In2Zn2) 3.77 0.22 0.30", "O 139 (In4) 3.84 0.32 -0.02"]}, "initial-state_shifts_in_r²SCAN_of_the_cell's_94_O_other_than_a_hydroxyl's": {"mean_change_from_the_perfect_film_of_the_15_within_4_Å_eV": 0.19, "greatest_eV": {"here": 0.93, "at_the_same_sites_in_the_perfect_film": 0.89}, "number_over_+0.8_eV": {"here": 1, "at_the_same_sites_in_the_perfect_film": 1}}, "rough_addition_to_the_shifts_beside_the_defect_if_it_were_alone,_with_no_background_or_free_carriers,_as_a_point_charge_in_the_film's_calculated_static_permittivity_eV": 0.36, "mean_seconds_for_one_hole_on_16_vCPUs,_with_the_last_two_starting_from_r²SCAN's_orbitals": {"the start in PBEsol": 242, "r²SCAN": 600, "LAK": 556, "HSE06": 2343}, "run_times": ["r²SCAN ground state, with core levels and field gradients, in VASP, 2 runs (168 to 169 atoms): 639 to 861 s each on 16 vCPUs (AMD EPYC).", "single points with a core hole in r²SCAN, then LAK, then HSE06, in VASP, 2 runs (169 atoms): 3,330 to 4,155 s each on 16 vCPUs (AMD EPYC).", "LAK ground state, with core levels and field gradients, in VASP (169 atoms): 750 s on 16 vCPUs (AMD EPYC).", "HSE06 ground state, with core levels and field gradients, in VASP (169 atoms): 2,465 s on 16 vCPUs (Intel Xeon)."]}